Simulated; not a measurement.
{"formula": "CeMnBr6", "space_group": "P-31m", "property": "refractive index and optical absorption", "method": {"name": "r²SCAN+U+rVV10 by independent particles, moved to HSE06's gap, without excitons, local fields, phonons or spin–orbit coupling", "program": "dft", "known_error": "We have no test on magnets, and in our tests on 54 other crystals with direct gaps over 1.2 eV, it missed the refractive index measured below the gap by 3% on average."}, "notes": ["The onsets share the error of HSE06's gap. We have no test on such magnets, and in our tests on 44 magnetic insulators of 3d metals HSE06 missed the measured gap by 0.7 eV on average.", "Coordinates of k are in the reciprocal axes of the conventional cell.", "The remaining notes are on the crystal's structure and ground state.", "r²SCAN leaves the 4f electron of trivalent Ce at the Fermi level, which can make an insulator a metal. A partly filled 4f shell has several states in r²SCAN, and a calculation can end in one that is up to 0.1 eV per atom above the lowest.", "In our tests on five chlorides and bromides, the gap in r²SCAN with a U was up to 1.5 eV too narrow.", "r²SCAN+U+rVV10 can choose the wrong magnetic order, or give one to a crystal that really has none."], "caution": "The crystal's structure or ground state is in some doubt; see the notes after the results.", "structure": {"cell": {"a": 6.645, "c": 6.858}, "sites": [["Ce", "1a", 0, 0, 0], ["Mn", "1b", 0, 0, 0.5], ["Br", "6k", 0.3223, 0, 0.2614]], "relaxed_in": "r²SCAN+U+rVV10 (U = 1.7 eV on Mn)", "starting_structure": "a calculated one from the Alexandria database"}, "values": {"refractive_index_at_long_wavelengths": 2.05, "electronic_permittivity": 4.19, "refractive_index_at_589_nm": 2.47, "refractive_index_at_589_nm_by_polarisation": {"across c": 2.21, "along c": 2.91}, "birefringence_at_long_wavelengths": 0.192, "birefringence_at_589_nm": 0.7, "abbe_number": null, "onset_of_direct_absorption_at_1_per_μm_eV": 2.12, "onset_above_band_gap_eV": 0.13, "onset_of_direct_absorption_at_10_per_μm_eV": 2.2, "direct_absorption_at_589_nm_per_μm": 0.77, "efficiency_of_an_ideal_solar_cell_0.5_μm_thick_by_direct_absorption_percent": 20.0}, "ground_state": {"method": "r²SCAN+U+rVV10", "program": "dft", "energy_above_hull_meV_per_atom": 54, "magnetic_order": "ferromagnetic", "kind_of_order_is_decided_in_this_method": false}, "notes_on_the_results": {"notes": ["Every transition is moved up by 1.07 eV, which makes the least direct gap 2.02 eV, as in HSE06. The band gap in HSE06 is 1.99 eV, and without phonons nothing is absorbed between the two.", "The transition across r²SCAN+U+rVV10's least direct gap, at a point near k = (0.3, −0.14, 0.15), is forbidden or nearly so: its Kane energy 2|p|²/m is under 0.01 eV. No transition at that point up to 3.0 eV higher has a mean Kane energy of 1 eV.", "The polarisations' onsets lie close together: their spread, from where one reaches 1 per μm to where all do, is 0.05 eV.", "Up to 9 eV, the mean ε₂, smoothed by 0.1 eV, has peaks of 1.8 at 2.3 eV, 2.1 at 3.4 eV, 2.0 at 4.3 eV and 3.4 at 6.5 eV.", "Light of 589 nm lies above the direct gap, so the index there is the real part of a complex one, which we haven't tested and which can change fast with the wavelength. The mean index doesn't rise from 656 nm to 486, where it is 2.25 and 2.06, so it has no Abbe number.", "Sunlight (AM1.5G) offers 14.8 mA/cm² above the band gap of 1.99 eV, of which a film 500 nm thick on a mirror, with no reflection at its front, absorbs 12.9. With only the radiative loss of a perfect absorber with that gap, a film's efficiency would be 20.0%. That is as uncertain as the absorption near the edge.", "The shift exceeds the gap that it corrects, so the strength of the absorption near the edge is uncertain. Where that absorption is strong, the index is uncertain too, even at long wavelengths. In a magnet one shift for all transitions is crude, and those within an ion's own shell, which colour many such crystals, are missing. Local fields would lower the index and the absorption most for light polarised perpendicular to its chains. r²SCAN+U+rVV10 misplaces the f levels of Ce, so the transitions from or to them are unreliable.", "The remaining notes are on the crystal's structure and ground state.", "The crystal's relaxation began in space group C2/m with 8 atoms in the primitive cell, and ended within 0.03 Å of the higher symmetry of space group P-31m.", "The magnetic order is undecided, since the lowest states are too close to rank with confidence.", "Its Ce comes out tetravalent, with no moment, which is doubtful in a compound without N, O, F or Cl: in our tests Ce was trivalent in all 30 such compounds that had a gap and a measured structure, though most of their formulas ask for that. So the real crystal, if it exists, may have moments on Ce, and then a narrower gap or none, whatever the method's usual error."]}, "run_times": {"this_property": ["HSE06 single point with band energies (8 atoms, 32 k-points, bands at 10 k-points, spin-polarised): 4.8 min on 16 vCPUs (Intel Xeon).", "r²SCAN+U+rVV10 single point with independent-particle optics, 2 runs (8 atoms, 144 k-points, spin-polarised): 38 s (1 k-point for the optics, 31 empty bands) and 6.7 min (63 empty bands, k·p interpolation between the k-points) on 16 vCPUs (Intel Xeon).", "Together these used 3.2 vCPU-hours."]}}